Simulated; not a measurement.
{"formula": "CuAsTe2", "space_group": "Pnma", "property": "refractive index and optical absorption", "method": {"name": "r²SCAN+rVV10 by independent particles, moved to HSE06's gap, without excitons, local fields, phonons or spin–orbit coupling", "program": "dft", "known_error": "In our tests on 54 crystals with direct gaps over 1.2 eV, it missed the refractive index measured below the gap by 3% on average, while Abbe numbers were about a quarter too high, and absorption near the edge was often only half the measured."}, "notes": ["Local fields would lower the index and the absorption most for light polarised perpendicular to its layers. In our tests on four layered semiconductors, that index less the one within the layers was 0.2 to 0.6 too high, so a large birefringence may be half the real one, and a small one many times too small or of the wrong sign. If p, d or f levels of Te form a band edge, spin–orbit coupling mixes them, which can shrink the spread between polarisations.", "The onsets share the error of HSE06's gap. In our tests on 80 compounds of Cu or Ag, HSE06 missed the measured gap by 0.35 eV on average, and was usually too narrow.", "Coordinates of k are in the reciprocal axes of the conventional cell.", "The remaining notes are on the crystal's structure and ground state.", "r²SCAN+rVV10 puts Cu's and Ag's filled d levels too high, so such a compound's gap is typically 0.6 to 1.1 eV too narrow, and can close."], "caution": "Some of these results are doubtful; see the notes after them.", "values": {"refractive_index_at_long_wavelengths": 4.56, "electronic_permittivity": 20.8, "refractive_index_at_589_nm": 4.21, "refractive_index_at_589_nm_by_polarisation": {"along a": 4.49, "along b": 3.98, "along c": 4.45}, "birefringence_at_long_wavelengths": 1.482, "birefringence_at_589_nm": 0.507, "abbe_number": null, "onset_of_direct_absorption_at_1_per_μm_eV": 0.84, "onset_above_band_gap_eV": 0.14, "onset_of_direct_absorption_at_10_per_μm_eV": 1.06, "direct_absorption_at_589_nm_per_μm": 53, "efficiency_of_an_ideal_solar_cell_0.5_μm_thick_by_direct_absorption_percent": 20.1}, "structure": {"cell": {"a": 6.639, "b": 4.127, "c": 15.531}, "sites": [["As", "4c", 0.2468, 0.25, 0.0653], ["Cu", "4c", 0.2441, 0.25, 0.8283], ["Te", "4c", 0.1384, 0.25, 0.4083], ["Te", "4c", 0.3631, 0.25, 0.6727]], "relaxed_in": "r²SCAN+rVV10", "starting_structure": "a guess, made by putting other elements into a structure that a learned potential had relaxed, and scaling its cell"}, "ground_state": {"method": "r²SCAN+rVV10", "program": "dft", "energy_above_hull_meV_per_atom": 39, "magnetic_order": "none"}, "notes_on_the_results": {"notes": ["Every transition is moved up by 0.41 eV, which makes the least direct gap 0.84 eV, as in HSE06. The band gap in HSE06 is 0.70 eV, and without phonons nothing is absorbed between the two.", "The transition across r²SCAN+rVV10's least direct gap, at a point near k = (0.25, 0, 0), is allowed: its Kane energy 2|p|²/m is 1.08 eV, as a mean over polarisations (0.00 along a, 3.2 along b and 0.00 along c).", "Some polarisation reaches 1 per μm at 0.84 eV, and at 1.02 eV all of them do, a spread of 0.18 eV. By axis, it is first reached at 1.02 eV along a, 0.84 eV along b and 0.97 eV along c.", "Up to 8 eV, the mean ε₂, smoothed by 0.1 eV, has a peak of 22 at 1.8 eV.", "Light of 589 nm lies above the direct gap, so the index there is the real part of a complex one, which we haven't tested and which can change fast with the wavelength. The mean index doesn't rise from 656 nm to 486, where it is 4.50 and 3.79, so it has no Abbe number.", "Sunlight (AM1.5G) offers 60.8 mA/cm² above the band gap of 0.70 eV, of which a film 500 nm thick on a mirror, with no reflection at its front, absorbs 52.4 by direct transitions. With only the radiative loss of a perfect absorber with that gap, a film's efficiency would be 20.1%.", "Spin–orbit coupling, which is left out, narrows the least direct gap by 0.14 eV, and may move the onsets by as much.", "The remaining notes are on the crystal's structure and ground state.", "The ground state's band edges weren't searched for again with spin–orbit coupling, so its gap with that may be too wide."]}, "run_times": {"this_property": ["HSE06 single point with band energies, 3 runs (16 atoms, 32 k-points): from 33 s (bands at 6 k-points) to 39 s (bands at 7 k-points) on 32 vCPUs (AMD EPYC), summing to 1.8 min.", "HSE06 single point (16 atoms, 32 k-points): 22 s on 32 vCPUs (AMD EPYC).", "r²SCAN+rVV10 single point with independent-particle optics (16 atoms, 84 k-points, 42-point k-mesh for the optics, 209 bands, k·p interpolation between the k-points): 1.8 min on 4 vCPUs (AMD EPYC).", "r²SCAN+rVV10 single point with independent-particle optics (16 atoms, 84 k-points, 1 k-point for the optics, 21 empty bands): 65 s on 4 vCPUs (AMD EPYC).", "Together these used 80 vCPU-minutes."]}}